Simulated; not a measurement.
{"formula": "EuCu2Sn2", "space_group": "C2/m", "property": "Mössbauer parameters", "of": {"nucleus": "151Eu"}, "method": {"name": "r²SCAN", "program": "dft", "known_error": "In our tests its isomer shifts missed 26 measured ones by 1.3 mm/s on average, of a range of 14."}, "notes": ["The parameters are for atoms at rest. Velocities are for the γ ray of 21.54 keV. The coupling is eQVzz, for the ground level's tabulated quadrupole moment Q of +903 mb (Stone, IAEA, INDC(NDS)-0833, 2021).", "The isomer shift is against EuF₃, from the density at the nucleus by a straight line that is fitted to the measured shifts of 26 sites. It spreads the shifts of Eu(II) about half as widely again as they are measured. For Eu(III) it has held only in oxides and a fluoride. Beside Cl and Br, r²SCAN left that ion partly divalent, and its shift 4 mm/s too low. We haven't compared this nucleus's calculated couplings with measured ones.", "Spin–orbit coupling is left out, which can move the gradients at and beside Eu and Sn. In our tests it moved some heavy elements' by next to nothing, and Bi's in Bi₂Se₃ by over half.", "The gradients are those of the magnetic state, whose order, uneven filling of the orbitals or slight distortion can give a site a gradient or an asymmetry that the structure's symmetry forbids.", "In a metal, Eu that is really trivalent or of intermediate valence can come out too nearly divalent, with a shift that is several mm/s too low.", "Where the asymmetry is near 1, the signs and Vzz's axis say little.", "The remaining notes are on the crystal's structure and ground state.", "r²SCAN puts Eu's filled 4f levels too high, which narrows the gap of a compound of divalent Eu or closes it, and its volume can be 5% too small.", "r²SCAN can choose the wrong magnetic order in a metal."], "caution": "The crystal's structure or ground state is in some doubt; see the notes after the results.", "values": {"sites": {"Eu": {"isomer_shift_mm_per_s": -10.0, "quadrupole_coupling_mm_per_s": 7.21, "Vzz_1e21_V_per_m2": 5.73, "asymmetry": 0.87, "Vzz_axis": "at 83° to its shortest bond (to Cu)"}}}, "structure": {"cell": {"a": 11.139, "b": 4.3, "c": 4.76, "beta": 109.25}, "sites": [["Eu", "2a", 0, 0, 0], ["Cu", "4i", 0.2567, 0, 0.8559], ["Sn", "4i", 0.3587, 0, 0.4302]], "relaxed_in": "r²SCAN", "starting_structure": "a calculated one from the Materials Project"}, "ground_state": {"method": "r²SCAN", "program": "dft", "energy_above_hull_meV_per_atom": 0, "magnetic_order": "antiferromagnetic"}, "notes_on_the_results": {"notes": ["No hyperfine field is given, since in our tests at Eu and Gd its contact part was 3 to 8 times the whole measured field.", "The remaining notes are on the crystal's structure and ground state.", "Learned potentials relaxed some other structures of this formula and put them higher, and DFT didn't calculate them, so one may still be lower.", "Spin–orbit coupling takes the ground state's density of states at the Fermi level from 0.60 to 0.81 per eV per atom. So large a change may come from a sharp peak, and is then unreliable."]}, "run_times": {"this_property": ["r²SCAN single point with electric field gradients, 2 runs (10 atoms, spin-polarised): 56 s (972 k-points) and 4.5 min (1,920 k-points) on 16 vCPUs."]}}